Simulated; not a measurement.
{"formula": "ScCrO4", "space_group": "I4_1/amd", "property": "surface energy and work function", "of": {"face": "(1 1 0)", "termination": "2 O, with ScCr at 0.91 Å beneath it as cut"}, "method": {"name": "r²SCAN on a slab", "program": "dft", "known_error": "In our r²SCAN tests on four faces of Fe and Ni, work functions were 0.25 to 1.0 eV too low, and Fe's mean surface energy matched measurement; other magnets' are untested."}, "notes": ["The slab was started in the crystal's magnetic order, and no other was tried at the face.", "The surface stress is rough: in our test on one face of a metal, it went from 0.8 to 1.9 N/m with the mesh and the thickness.", "The moments are sizes, for each element's outermost atoms, however deep those lie. Each is within a sphere whose radius is about 0.4 of its atom's shortest bond, so a change in that bond at the face changes the value by that alone.", "The cut breaks 13.8 Sc–O (2.14 Å) bonds per nm², for the two new faces together.", "The slab's atoms weren't shaken in DFT, so any distortion that orders the orbitals at the face may have been missed. In our tests with a U on six faces whose ions have a choice of orbitals, shaking lowered two surface energies, by 12 and 23%.", "The slab is bare and stoichiometric. A learned potential (PET-OMat) chose its cut and starting positions, from which r²SCAN relaxed it. A reconstruction may have been missed, and no other thickness was tried.", "The remaining notes are on the crystal's structure and ground state.", "Without a U, r²SCAN can turn an insulating oxide or halide with moments into a metal.", "r²SCAN can give a metal moments that are too large, or that the real one lacks, and can choose the wrong order."], "caution": "Some of these results are doubtful; see the notes after them.", "structure": {"origin_choice": 2, "cell": {"a": 6.768, "c": 6.07}, "sites": [["Sc", "4a", 0, 0.75, 0.125], ["Cr", "4b", 0, 0.25, 0.375], ["O", "16h", 0, 0.0591, 0.1962]], "relaxed_in": "r²SCAN", "starting_structure": "a calculated one from the Alexandria database", "slab": {"atoms": 72, "thickness_A": 14.4, "surface_cell": {"a": 5.67, "b": 10.29, "gamma": 94.7}}}, "values": {"surface_energy_J_per_m2": 0.74, "work_function_eV": 5.49, "tensile_surface_stress_averaged_over_directions_N_per_m": 1.1, "outer_atoms_move_out_from_slab_middle_A": {"O": {"least": -0.06, "greatest": 0.12}}, "moment_within_spheres_of_topmost_atoms_μB": {"Cr": {"least": 0.06, "greatest": 0.74}}, "their_moment_within_spheres_in_the_crystal_μB": {"Cr": 0.8}}, "ground_state": {"method": "r²SCAN", "program": "dft", "energy_above_hull_meV_per_atom": 52, "magnetic_order": "ferromagnetic"}, "notes_on_the_results": {"notes": ["Relaxing doubles the face's cell.", "In r²SCAN+U (U = 1 eV on Cr) the crystal is a metal. Here it's relaxed and cut without the U, which our slabs keep only for closed shells, or for magnets with a clear gap. The slab's d or f electrons may still have settled in other orbitals than the crystal's, which isn't checked directly.", "The remaining notes are on the crystal's structure and ground state.", "The crystal's relaxation began in space group Fddd with 12 atoms in the primitive cell, and ended within 0.03 Å of the higher symmetry of space group I4_1/amd.", "The Cr ions lie on a symmetry axis and, by a rough count from the net moment, may have their d level partly filled. Uniform strains that split it led to no clearly lower state, but no run started from a Jahn–Teller distortion that alternates from ion to ion. So r²SCAN could have missed a gap that needs such a distortion, or an order of the orbitals or charges."]}, "run_times": {"this_property": ["The learned potential PET-OMat, first guess at the structure, which DFT may not use (12 atoms): 10 s on 4 vCPUs (AMD EPYC).", "The learned potential PET-OMat, screening and relaxations of candidate slabs, 3 runs (at most 96 atoms): from 2.0 min (1 face) to 15 min (13 faces) on 16 vCPUs (AMD EPYC), summing to 19 min.", "r²SCAN relaxation in a fixed cell, 3 runs (spin-polarised, cell with vacuum): from 2.3 min (48 atoms, 36 k-points, 9 steps) to 16 min (72 atoms, 28 k-points, 16 steps) on 16 vCPUs (AMD EPYC), summing to 24 min.", "r²SCAN single point, 6 runs (spin-polarised): from 33 s (12 atoms, 1,500 k-points) to 8.0 min (72 atoms, 60 k-points, cell with vacuum) on 16 vCPUs, summing to 16 min.", "Together these used 16 vCPU-hours.", "These runs were for 3 cuts of its faces together."]}}